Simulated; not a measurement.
{"formula": "Fr2NaAmI6", "space_group": "Fm-3m", "property": "Bader charges", "method": {"name": "r²SCAN+rVV10, with Bader's analysis of the density", "program": "our DFT code", "known_error": "In our tests on over 100 crystals, our DFT code's and VASP's mean charges of an element differed by 0.01 e in the median, and by about 0.3 e at most, in perchlorates, where our DFT code's match a calculation with all the electrons."}, "notes": ["A Bader charge is not an oxidation state: in a salt it's usually smaller, and in an alloy it also counts how the atoms share the space.", "Our own script averages the atoms' charges, and gives any maximum of the density on a bond between two like atoms of a non-metal or metalloid to those atoms.", "The values leave out spin–orbit coupling.", "The remaining notes are on the crystal's structure and ground state.", "Nearly all the compounds of Am and Fr from which the hull is built are copies of like elements' compounds, so a missing competing phase is likelier than usual.", "A partly filled 5f shell has several states in r²SCAN, and a calculation can end in one that is up to 0.1 eV per atom above the lowest, with another gap and another ranking of the magnetic orders. In our tests against measurement, r²SCAN bound trivalent americium too weakly, by about 0.8 eV for each Am atom, and tetravalent by 0.4. So it can make americium divalent where it really isn't.", "The ground state's moments on americium are the spins alone, without the orbital moments that spin–orbit coupling brings. In trivalent americium, the usual kind, the orbital moment cancels the spin, so americium may really have no moment.", "r²SCAN puts the filled 5f levels of americium too high and the empty ones too low, so the real gap may be much wider than r²SCAN's, as it was by 1.5 to 2 eV in our tests of three dioxides.", "r²SCAN+rVV10 can choose the wrong magnetic order, or give one to a crystal that really has none."], "caution": "The crystal's structure or ground state is in some doubt; see the notes after the results.", "values": {"mean_charges_e": {"Fr": 0.86, "Na": 0.86, "Am": 1.71, "I": -0.72}, "mean_basin_volumes_Å3": {"Fr": 49.3, "Na": 9.3, "Am": 21.7, "I": 54.4}}, "structure": {"cell": {"a": 12.243}, "sites": [["Fr", "8c", 0.25, 0.25, 0.25], ["Na", "4a", 0, 0, 0], ["Am", "4b", 0.5, 0.5, 0.5], ["I", "24e", 0.2503, 0, 0]], "relaxed_in": "r²SCAN+rVV10", "starting_structure": "a guess, made by putting other elements into another crystal's structure, with its cell estimated from like compounds, by learned potentials and a fit to DFT's volumes"}, "ground_state": {"method": "r²SCAN+rVV10", "program": "our DFT code", "energy_above_hull_meV_per_atom": 5, "magnetic_order": "ferromagnetic", "kind_of_order_is_decided_in_this_method": false}, "notes_on_the_results": {"notes": ["The remaining notes are on the crystal's structure and ground state.", "The magnetic order is undecided, since the lowest states are too close to rank with confidence. The spins lie 8.6 Å or more apart and hardly couple, so they would be paramagnetic at all but the lowest temperatures.", "A distortion to a lower symmetry strains the crystal by up to 1.4% and shifts atoms by up to 0.02 Å, which is averaged out in the structure that is given."]}, "run_times": {"this_property": ["Our DFT code, r²SCAN+rVV10 single point with Bader charges (10 atoms, 108 k-points, spin-polarised): 54 s on 16 vCPUs (Intel Xeon)."]}}